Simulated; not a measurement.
{"formula": "Fe3TiSn2(PO4)6", "space_group": "R3", "property": "orbital make-up of the electronic states", "method": {"name": "r²SCAN+U (U = 2.5 eV on Fe and 1.4 eV on Ti), with Löwdin's projections of the states", "program": "our DFT code", "known_error": "In our tests on eleven compounds of Cr to Ni, VASP's U, which acts on other orbitals than our DFT code's, gave the d states 1 to 9 points more of the valence edge, in one made the lowest empty state another band's, and moved the d states' centre up by up to 0.4 eV and the anion's p down by up to 0.6 in the five where those were compared, while another choice of orbitals often changes a share by 10 to 60% of itself."}, "notes": ["Our DFT code projects the states on free atoms' orbitals, made orthogonal by Löwdin's method, and our own script averages over energy, so counts and shares are approximate.", "A shell's centre is the mean energy of the middle 80% of its filled states, over all its element's atoms, and its marks are the means around their 10% and 90% points. Its count includes its share of the bonds, so a formally empty shell has one too.", "What a shell has below the lowest energy that is counted, as in the 2s bands of N, O and F, is left out, so its count can be short.", "Energies are from the valence-band top, and states are counted down to −12 eV, or −17 for Sn 5s. A shell may have gaps between its marks, so its centre is a mean and needn't be a level. Weight in a distant band can pull a mark far out, and the centre too.", "The U lowers the filled states of the shell that it acts on and raises the empty ones, so these figures depend on its size.", "The shares of the highest filled and the lowest empty state are means over any states that are degenerate with them. Those within 0.3 eV can differ, since a flatter band nearby can outweigh that state.", "The rest of the states lies in shells that aren't named, such as most elements' outer s, or in no orbital, as between the atoms. Most metals' empty p shells aren't projected on, so their neighbours' counts and shares take in part of that weight.", "These states are calculated without spin–orbit coupling, which would split Sn 5p.", "The remaining notes are on the crystal's structure and ground state.", "In our tests on oxides, the gap in r²SCAN with a U missed measured ones by 0.5 eV on average, and was about as often too wide as too narrow.", "r²SCAN+U can choose the wrong magnetic order, or give one to a crystal that really has none."], "structure": {"cell": {"a": 8.529, "c": 22.103}, "sites": [["Fe", "3a", 0, 0, 0], ["Fe", "3a", 0, 0, 0.197], ["Fe", "3a", 0, 0, 0.4968], ["Ti", "3a", 0, 0, 0.7015], ["Sn", "3a", 0, 0, 0.3489], ["Sn", "3a", 0, 0, 0.8607], ["P", "9b", 0.0449, 0.3756, 0.2642], ["P", "9b", 0.04, 0.662, 0.7617], ["O", "9b", -0.0006, 0.1989, 0.5385], ["O", "9b", 0.0524, 0.8351, 0.0404], ["O", "9b", 0.045, 0.8433, 0.7535], ["O", "9b", 0.0052, 0.1769, 0.2659], ["O", "9b", 0.1371, 0.6733, 0.8208], ["O", "9b", 0.1613, 0.4672, 0.3195], ["O", "9b", 0.1789, 0.4699, 0.6013], ["O", "9b", 0.1561, 0.6597, 0.0965]], "relaxed_in": "r²SCAN+U (U = 2.5 eV on Fe and 1.4 eV on Ti)", "starting_structure": "a calculated one from the Materials Project"}, "values": {"filled_shells": {"Fe 3d": {"electrons_per_atom": 5.6, "centre_eV": -6.69, "lower_mark_eV": -8.7, "upper_mark_eV": -2.9}, "Ti 3d": {"electrons_per_atom": 1.9, "centre_eV": -5.02, "lower_mark_eV": -8.2, "upper_mark_eV": -2.1}, "Sn 5s": {"electrons_per_atom": 1.6, "centre_eV": -3.96, "lower_mark_eV": -9.1, "upper_mark_eV": -0.2}, "Sn 5p": {"electrons_per_atom": 0.9, "centre_eV": -4.81, "lower_mark_eV": -8.7, "upper_mark_eV": -1.7}, "P 3p": {"electrons_per_atom": 1.0, "centre_eV": -6.09, "lower_mark_eV": -7.9, "upper_mark_eV": -3.4}, "O 2p": {"electrons_per_atom": 5.1, "centre_eV": -3.92, "lower_mark_eV": -7.8, "upper_mark_eV": -1.5}}, "shares_within_0.3_eV_of_the_valence_band_top_percent": {"O 2p": 46, "Sn 5s": 42, "Fe 3d": 2, "P 3p": 1, "the rest": 8}, "shares_within_0.3_eV_of_the_conduction_band_bottom_percent": {"Sn 5s": 44, "O 2p": 42, "Fe 3d": 6, "P 3p": 1, "the rest": 7}, "shares_of_the_highest_filled_state_percent": {"O 2p": 48, "Sn 5s": 42, "P 3p": 1, "the rest": 8}, "shares_of_the_lowest_empty_state_percent": {"Sn 5s": 44, "O 2p": 41, "Fe 3d": 5, "P 3p": 1, "the rest": 8}}, "ground_state": {"method": "r²SCAN+U", "program": "our DFT code", "energy_above_hull_meV_per_atom": 79, "magnetic_order": "antiferromagnetic"}, "run_times": {"this_property": ["Our DFT code, r²SCAN+U single point with density of states (72 atoms, 4×4×4 k-mesh, 8×8×8 k-mesh for the density of states, spin-polarised): 18 min on 16 vCPUs (AMD EPYC)."]}}